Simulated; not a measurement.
{"material": "amorphous SiO₂/largely crystalline HfO₂ with an oxide layer of 50% Lu and 50% Yb", "family": "dipole layers between amorphous silica and largely crystalline hafnia", "design": {"dopant": "Lu", "codopant": "Yb", "share": 50}, "added_cations_1e14_per_cm2": {"Lu": 3.63, "Yb": 3.63}, "method": "Learned potentials made this structure. NEP89 quenched the two films, and PET-MAD relaxed them, and then, with every mass set to 25 u, melted the middle of the stack at 5000 K, held it at 3200 K for 4.5 ps, cooled it to 1400 K in 9 ps and then to 100 K, and relaxed it. r²SCAN in VASP at 420 eV (PAW, Γ point, dipole correction) then relaxed it for up to 12 steps, towards 0.12 eV/Å. Atoms tagged 0 stayed where the potentials put them, and those tagged 2 moved as one body. A threshold shift is the vacuum step of a blank, which is the same stack with a layer of HfO₂, less this stack's. The learned potential is poor for open 4f shells, so it melted Lu in place of Yb, and only the DFT relaxation tells the two apart. There Yb is trivalent, with its 4f electrons held in the core, so their levels are left out of the gap. Our DFT code has no PAW file of Eu, Gd or Yb with 4f in the core, so VASP calculated these cells. The undoped ones are our DFT code's.", "check_against_measurements": "This method missed its check: for six elements, differences between mean shifts were 0.32 V off, where 0.25 was allowed and predicting no change gives 0.44. That supports a large change's direction, and not its size. The other quantities are unchecked. No measured shift was compared for Lu. No measured shift was compared for Yb.", "limits": "There is no silicon channel, gate metal or fixed charge, and the layer was put at the interface by hand. The potentials have no explicit long-range electrostatics. PET-MAD's energies favour large dipoles more than r²SCAN's do, so it probably exaggerates differences between layers. The slab's free faces can set its gap. The melt's height is fixed by an assumed volume for each oxide, which the added thickness mostly repeats.", "note": "This is one small glass. Its step scatters from glass to glass by 0.6 to 1.2 V, depending on the layer, so only the mean of many is a prediction. A state's shares are of its weight inside VASP's PAW spheres, and another division would give other shares.", "zero_of_the_shifts": "The blank only adds HfO₂ to HfO₂, which should shift nothing, yet its vacuum step lies 0.26 ± 0.05 V from that of the stack with no layer, for an unknown cause. So the zero of these shifts is unsure by about that much, and those from the blank were mostly more negative than the measured ones.", "threshold_shift_of_all_cells_V": {"mean": -0.288, "standard_error": 0.083, "cells": 128, "mean_from_the_stack_with_no_layer": -0.023}, "r2SCAN": {"vacuum_step_hafnia_less_silica_eV": -1.738, "slab_gap_eV": 3.275, "highest_filled_state_shares": {"O": 0.85, "Si": 0.0, "Hf": 0.0, "Yb": 0.05, "Lu": 0.09}, "lowest_empty_state_shares": {"O": 0.18, "Si": 0.0, "Hf": 0.82, "Yb": 0.0, "Lu": 0.0}, "threshold_shift_V": 0.443, "largest_force_left_eV_per_angstrom": 0.528, "dopants": {"Lu": {"effective_coordination_number": 3.92, "oxygen_bond_angstrom": 2.124, "share_of_its_oxygens_on_Si": 0.61, "share_of_its_oxygens_on_Hf": 0.33}, "Yb": {"effective_coordination_number": 5.22, "oxygen_bond_angstrom": 2.227, "share_of_its_oxygens_on_Si": 0.7, "share_of_its_oxygens_on_Hf": 0.35}}, "Si_O_Si_bridges": 38, "oxygens_on_one_Si": 20, "O_O_bonds": 0}, "structure_from_the_learned_potentials": {"cell_angstrom": [10.5, 10.5, 29.0], "elements": "O O Si O O O O Si O O O Si O O O Si O Si Si O O O O O O O Si O Si Si O O O Si O O Si O Si O Si O O O O Si O O Si O Si O O O O Si O O Si O O Si Si O O Si Si O Si Si O O O O Hf O O O O O O O O O Hf Hf O Hf Hf O O Hf O Hf O O O Hf O Hf Hf O O O O O O Hf Hf O O O Hf Hf O O Hf O Hf O O Hf O O O Hf O O O O Hf Hf O Hf O O O Hf O O O O Hf Hf Yb O O O Lu O O O O Yb Yb Lu O O O Yb Lu O Lu O", "tags": "10001001100001100100101100100110101011111001100111110011100001001111001122121112221222121112211211212121222122111212121122221221111222112111212111111111111111111111", "positions_angstrom": [[6.172, 8.442, 9.887], [10.329, 9.98, 5.454], [3.38, 1.358, 6.157], [6.757, 5.049, 8.351], [0.725, 9.906, 9.946], [6.169, 8.656, 5.654], [4.841, 9.188, 7.836], [3.916, 5.586, 12.038], [10.492, 4.529, 14.387], [3.032, 5.545, 5.229], [8.821, 7.913, 5.53], [7.364, 7.682, 6.197], [7.902, 3.769, 6.382], [2.628, 5.006, 11.206], [0.368, 3.492, 11.275], [0.332, 0.782, 6.272], [10.494, 8.426, 7.562], [4.222, 2.095, 9.133], [10.331, 9.633, 8.651], [9.469, 2.91, 8.378], [0.42, 6.311, 10.866], [4.723, 3.605, 8.978], [3.178, 1.85, 10.433], [6.243, 1.836, 14.661], [10.488, 4.592, 6.674], [1.016, 7.548, 5.263], [9.453, 5.719, 14.277], [3.54, 8.05, 5.891], [9.413, 3.357, 6.818], [6.866, 6.342, 15.369], [1.341, 0.183, 12.59], [0.295, 0.471, 7.876], [8.491, 7.299, 10.348], [10.304, 8.426, 5.932], [3.67, 7.191, 12.295], [1.853, 0.997, 5.837], [4.408, 0.882, 11.186], [6.612, 7.63, 14.29], [7.09, 9.148, 14.743], [9.122, 6.204, 12.745], [1.873, 0.538, 14.101], [9.912, 2.078, 5.95], [6.963, 6.157, 5.894], [8.134, 1.103, 12.719], [1.088, 4.441, 9.154], [3.625, 4.202, 5.995], [1.872, 6.428, 7.394], [4.737, 6.5, 8.668], [7.706, 8.312, 9.324], [3.312, 8.376, 9.717], [5.36, 5.116, 9.298], [0.709, 10.172, 14.897], [3.558, 1.579, 7.764], [3.666, 2.724, 5.306], [5.318, 1.603, 12.345], [4.73, 8.117, 9.081], [3.86, 10.007, 11.761], [4.324, 0.111, 5.69], [2.386, 6.914, 5.911], [5.187, 4.408, 6.362], [7.48, 7.823, 7.797], [9.621, 7.086, 11.51], [4.714, 9.126, 6.235], [2.556, 3.998, 7.218], [5.291, 1.032, 9.784], [1.099, 4.83, 10.794], [6.629, 1.106, 13.259], [7.964, 5.305, 14.828], [6.7, 4.818, 6.74], [1.29, 4.928, 7.63], [10.219, 8.482, 12.051], [8.75, 9.589, 9.155], [6.367, 5.714, 23.707], [1.116, 8.468, 21.946], [9.56, 6.814, 17.262], [1.108, 5.741, 21.755], [0.476, 5.382, 17.43], [9.463, 1.796, 19.548], [5.574, 5.548, 15.732], [4.62, 8.47, 21.934], [4.619, 0.495, 21.749], [6.367, 0.464, 23.702], [6.764, 1.68, 19.204], [2.864, 5.716, 23.701], [9.869, 9.588, 22.244], [8.115, 1.751, 23.339], [10.302, 6.977, 19.515], [8.115, 7.0, 23.336], [1.002, 1.463, 19.585], [2.853, 4.521, 20.085], [2.411, 7.059, 19.34], [4.616, 1.753, 23.333], [4.615, 3.219, 21.944], [4.481, 0.272, 19.623], [6.575, 4.617, 20.12], [9.866, 8.153, 23.771], [7.459, 7.266, 16.617], [8.185, 0.146, 19.614], [6.364, 8.156, 23.758], [4.145, 6.142, 19.62], [4.616, 7.005, 23.328], [9.895, 1.684, 16.241], [6.364, 2.905, 23.768], [5.859, 7.154, 19.189], [1.112, 3.216, 21.943], [9.864, 5.711, 23.707], [8.122, 8.465, 21.946], [7.721, 6.526, 19.845], [9.862, 4.335, 22.236], [9.863, 2.903, 23.764], [8.347, 5.494, 18.377], [9.834, 4.315, 20.16], [8.052, 3.415, 19.162], [2.863, 4.336, 22.236], [10.04, 9.755, 20.175], [2.87, 8.155, 23.758], [1.027, 8.646, 19.253], [9.87, 0.463, 23.715], [10.021, 10.33, 16.535], [8.084, 10.381, 17.582], [2.864, 2.904, 23.763], [2.869, 9.588, 22.233], [8.122, 0.489, 21.758], [4.618, 5.74, 21.751], [1.284, 3.129, 18.421], [1.115, 1.752, 23.335], [2.871, 0.464, 23.7], [3.441, 7.723, 15.136], [4.113, 5.187, 17.938], [6.358, 9.782, 20.13], [3.373, 3.334, 18.032], [6.366, 4.337, 22.238], [8.113, 3.212, 21.944], [1.113, 7.002, 23.335], [4.758, 9.679, 18.077], [4.636, 2.18, 16.949], [8.114, 5.74, 21.754], [0.932, 5.261, 19.403], [7.852, 3.202, 17.297], [2.772, 9.707, 20.112], [1.112, 0.493, 21.754], [0.949, 0.164, 18.156], [6.373, 9.588, 22.233], [6.479, 8.702, 17.848], [9.762, 10.233, 13.113], [9.886, 6.914, 15.291], [0.183, 8.474, 17.422], [6.367, 9.942, 13.473], [2.052, 8.866, 11.238], [3.181, 1.79, 19.442], [3.986, 4.77, 13.46], [8.647, 9.558, 14.884], [2.755, 3.796, 16.143], [4.362, 8.765, 13.699], [0.596, 3.388, 15.988], [6.728, 1.583, 16.796], [5.186, 5.289, 10.933], [8.153, 8.293, 18.953], [6.211, 9.615, 15.995], [4.009, 2.418, 14.822], [3.592, 5.75, 15.423], [1.814, 2.095, 14.536], [0.436, 2.236, 9.637], [3.448, 0.222, 14.373]]}, "structure_after_r2SCAN": {"cell_angstrom": [10.5, 10.5, 29.0], "elements": "O O Si O O O O Si O O O Si O O O Si O Si Si O O O O O O O Si O Si Si O O O Si O O Si O Si O Si O O O O Si O O Si O Si O O O O Si O O Si O O Si Si O O Si Si O Si Si O O O O Hf O O O O O O O O O Hf Hf O Hf Hf O O Hf O Hf O O O Hf O Hf Hf O O O O O O Hf Hf O O O Hf Hf O O Hf O Hf O O Hf O O O Hf O O O O Hf Hf O Hf O O O Hf O O O O Hf Hf Yb O O O Lu O O O O Yb Yb Lu O O O Yb Lu O Lu O", "tags": "10001001100001100100101100100110101011111001100111110011100001001111001122121112221222121112211211212121222122111212121122221221111222112111212111111111111111111111", "positions_angstrom": [[6.185, 8.463, 9.884], [10.329, 9.98, 5.454], [3.38, 1.358, 6.157], [6.757, 5.049, 8.351], [0.753, 9.825, 9.928], [6.169, 8.656, 5.654], [4.841, 9.188, 7.836], [3.946, 5.546, 12.05], [10.512, 4.581, 14.212], [3.032, 5.545, 5.229], [8.821, 7.913, 5.53], [7.364, 7.682, 6.197], [7.902, 3.769, 6.382], [2.649, 5.018, 11.194], [0.374, 3.528, 11.268], [0.332, 0.782, 6.272], [10.494, 8.426, 7.562], [4.227, 2.097, 9.121], [10.331, 9.633, 8.651], [9.469, 2.91, 8.378], [0.463, 6.349, 10.842], [4.723, 3.605, 8.978], [3.172, 1.847, 10.416], [6.251, 1.843, 14.542], [10.488, 4.592, 6.674], [1.016, 7.548, 5.263], [9.435, 5.738, 14.139], [3.54, 8.05, 5.891], [9.413, 3.357, 6.818], [6.859, 6.341, 15.162], [1.377, 0.23, 12.451], [0.295, 0.471, 7.876], [8.54, 7.334, 10.269], [10.304, 8.426, 5.932], [3.699, 7.133, 12.416], [1.853, 0.997, 5.837], [4.38, 0.85, 11.148], [6.672, 7.623, 14.064], [7.164, 9.144, 14.511], [9.065, 6.219, 12.624], [1.911, 0.594, 13.966], [9.912, 2.078, 5.95], [6.963, 6.157, 5.894], [8.145, 1.204, 12.566], [1.099, 4.443, 9.154], [3.625, 4.202, 5.995], [1.872, 6.428, 7.394], [4.756, 6.5, 8.669], [7.708, 8.348, 9.298], [3.33, 8.323, 9.746], [5.37, 5.114, 9.3], [0.752, 10.21, 14.747], [3.558, 1.579, 7.764], [3.666, 2.724, 5.306], [5.289, 1.628, 12.272], [4.747, 8.114, 9.082], [3.856, 9.969, 11.726], [4.324, 0.111, 5.69], [2.386, 6.914, 5.911], [5.187, 4.408, 6.362], [7.48, 7.823, 7.797], [9.638, 7.12, 11.446], [4.714, 9.126, 6.235], [2.556, 3.998, 7.218], [5.276, 1.002, 9.753], [1.122, 4.857, 10.788], [6.645, 1.147, 13.128], [7.964, 5.273, 14.697], [6.7, 4.818, 6.74], [1.29, 4.928, 7.63], [10.229, 8.505, 12.02], [8.739, 9.643, 9.128], [6.334, 5.721, 23.454], [1.084, 8.475, 21.693], [9.492, 6.859, 17.116], [1.075, 5.747, 21.502], [0.405, 5.404, 17.23], [9.426, 1.819, 19.319], [5.544, 5.578, 15.496], [4.588, 8.476, 21.682], [4.586, 0.501, 21.497], [6.334, 0.47, 23.449], [6.723, 1.703, 19.053], [2.831, 5.722, 23.448], [9.836, 9.594, 21.991], [8.082, 1.758, 23.086], [10.299, 6.993, 19.283], [8.082, 7.006, 23.084], [0.98, 1.531, 19.353], [2.843, 4.534, 19.838], [2.372, 7.082, 19.143], [4.584, 1.759, 23.08], [4.582, 3.225, 21.691], [4.462, 0.324, 19.395], [6.508, 4.624, 19.887], [9.833, 8.159, 23.518], [7.417, 7.262, 16.422], [8.15, 0.196, 19.397], [6.331, 8.162, 23.506], [4.093, 6.178, 19.391], [4.583, 7.011, 23.075], [9.936, 1.688, 16.076], [6.331, 2.912, 23.515], [5.772, 7.196, 18.933], [1.079, 3.222, 21.691], [9.831, 5.717, 23.454], [8.089, 8.471, 21.693], [7.608, 6.508, 19.607], [9.829, 4.341, 21.984], [9.83, 2.91, 23.511], [8.297, 5.472, 18.182], [9.819, 4.326, 19.928], [8.018, 3.418, 18.923], [2.83, 4.343, 21.984], [9.962, 9.735, 19.942], [2.837, 8.161, 23.505], [0.996, 8.675, 19.046], [9.837, 0.469, 23.463], [10.027, 10.343, 16.362], [8.039, 10.384, 17.388], [2.831, 2.911, 23.511], [2.836, 9.594, 21.98], [8.089, 0.496, 21.506], [4.585, 5.746, 21.498], [1.25, 3.161, 18.189], [1.082, 1.758, 23.083], [2.838, 0.47, 23.448], [3.502, 7.805, 15.232], [4.02, 5.276, 17.681], [6.346, 9.765, 19.888], [3.334, 3.388, 17.824], [6.334, 4.343, 21.985], [8.08, 3.218, 21.691], [1.08, 7.008, 23.082], [4.874, 9.934, 17.768], [4.62, 2.308, 16.754], [8.081, 5.746, 21.502], [0.897, 5.296, 19.176], [7.776, 3.124, 17.088], [2.799, 9.704, 19.869], [1.079, 0.5, 21.502], [0.928, 0.182, 17.99], [6.34, 9.594, 21.98], [6.47, 8.729, 17.61], [9.791, 10.335, 12.948], [9.826, 6.95, 15.148], [0.159, 8.499, 17.235], [6.438, 9.97, 13.269], [2.064, 8.833, 11.219], [3.134, 1.815, 19.208], [3.99, 4.635, 13.425], [8.697, 9.6, 14.71], [2.717, 3.853, 15.966], [4.42, 8.809, 13.771], [0.591, 3.418, 15.802], [6.6, 1.528, 16.644], [5.205, 5.288, 10.938], [8.14, 8.196, 18.662], [6.216, 9.571, 15.731], [4.021, 2.613, 14.576], [3.57, 5.819, 15.399], [1.823, 2.158, 14.352], [0.4, 2.282, 9.66], [3.474, 0.292, 14.272]]}, "run_times": ["melt and quench of 2 cells with the learned potential PET-MAD, 64 runs (164 atoms): 2,031 to 5,452 s each on 4 vCPUs (AMD EPYC, Intel Xeon).", "r²SCAN relaxation in VASP, 128 runs (164 atoms): 2,058 to 8,592 s each on 16 vCPUs (AMD EPYC, Intel Xeon).", "HSE06 single point in VASP, 4 runs (164 atoms): 1,301 to 2,022 s each on 16 vCPUs (AMD EPYC, Intel Xeon)."]}